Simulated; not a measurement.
{"formula": "CaNb2O4", "space_group": "Pbcm", "property": "surface energy and band edges", "of": {"face": "(0 1 0)", "termination": "Ca, with 4 O at 1.62 Å beneath it as cut"}, "method": {"name": "r²SCAN on a slab, with HSE06 for the band edges that are marked so", "program": "dft", "known_error": "In our tests on ten faces, ionisation energies were on average 0.4 eV off in HSE06 and 0.8 in r²SCAN, and up to 1.1 and 1.7 too low (MgO), and seven faces' affinities 0.3 and 0.4 eV off on average, and up to 0.9 and 1.2; the surface energy is untested."}, "notes": ["The band edges are the crystal's own, and leave out the face's states in the gap.", "The cut parts a slightly buckled plane of atoms, and a face that ends in the whole plane can have very different values.", "The cut breaks 20.3 Ca–O (2.30 to 2.43 Å) bonds per nm², for the two new faces together.", "The slab is bare and stoichiometric. A learned potential (PET-OMat) chose its cut and starting positions, from which r²SCAN relaxed it, with its middle held. A reconstruction may have been missed.", "The remaining notes are on the crystal's structure and ground state.", "The gap in r²SCAN is typically 20 to 30% too narrow, by our tests."], "values": {"surface_energy_J_per_m2": 1.36, "ionisation_energy_eV": 1.96, "electron_affinity_eV": 0.44, "ionisation_energy_hse06_eV": 1.96, "electron_affinity_hse06_eV": -0.13, "empty_surface_states_below_conduction_bottom_eV": 1.56, "tensile_surface_stress_averaged_over_directions_N_per_m": -0.6, "outer_atoms_move_out_from_slab_middle_A": {"Ca": -0.24}}, "structure": {"cell": {"a": 5.058, "b": 11.896, "c": 5.844}, "sites": [["Ca", "4d", 0.1914, 0.0038, 0.25], ["Nb", "4c", 0.3441, 0.25, 0], ["Nb", "4d", 0.1596, 0.7463, 0.25], ["O", "4d", 0.4859, 0.8565, 0.25], ["O", "4d", 0.494, 0.6401, 0.25], ["O", "8e", 0.0075, 0.1378, 0.5043]], "relaxed_in": "r²SCAN", "starting_structure": "a measured one from the Crystallography Open Database", "slab": {"atoms": 56, "thickness_A": 23.8, "surface_cell": {"a": 5.06, "b": 5.84, "gamma": 90.0}}}, "ground_state": {"method": "r²SCAN", "program": "dft", "energy_above_hull_meV_per_atom": 0, "magnetic_order": "none"}, "run_times": {"this_property": ["The learned potential PET-OMat, first guess at the structure, which DFT may not use (28 atoms): 9 s on 4 vCPUs (AMD EPYC).", "The learned potential PET-OMat, screening and relaxations of candidate slabs, 5 runs: from 10 s (at most 128 atoms) to 9.8 min (at most 128 atoms, 12 faces) on 16 vCPUs (AMD EPYC), summing to 22 min.", "r²SCAN relaxation in a fixed cell, 9 runs (cell with vacuum): from 50 s (28 atoms, 12 k-points, 4 steps) to 71 min (140 atoms, 4 k-points, 13 steps) on 16 vCPUs (AMD EPYC), summing to 3.9 h.", "r²SCAN single point, 13 runs: from 21 s (28 atoms, 120 k-points) to 14 min (196 atoms, 9 k-points, cell with vacuum) on 16 vCPUs, summing to 47 min.", "r²SCAN single point, 2 runs (28 atoms): 41 s (90 k-points) and 41 s (12 k-points, cell with vacuum) on 4 vCPUs (Intel Xeon).", "r²SCAN single point (140 atoms, 50 k-points, cell with vacuum): 9.8 min on 32 vCPUs (AMD EPYC).", "r²SCAN single point with band energies, 3 runs (cell with vacuum): from 2.5 min (56 atoms, 30 k-points, bands at 28 k-points) to 50 min (140 atoms, 15 k-points, bands at 18 k-points) on 16 vCPUs, summing to 95 min.", "r²SCAN single point with band energies, 2 runs (28 atoms, 24 k-points, bands at 1 k-point): 23 to 35 s each on 4 vCPUs.", "r²SCAN single point with band energies (140 atoms, 50 k-points, bands at 18 k-points, cell with vacuum): 11 min on 32 vCPUs (AMD EPYC).", "HSE06 single point with band energies (28 atoms, 24 k-points, bands at 3 k-points): 2.8 min on 16 vCPUs (AMD EPYC).", "HSE06 single point, 2 runs (cell with vacuum): 4.2 min (28 atoms, 12 k-points) and 96 min (84 atoms, 6 k-points) on 16 vCPUs.", "HSE06 single point, unfinished (84 atoms, 8 k-points, cell with vacuum): 5.0 h on 32 vCPUs (Intel Xeon).", "HSE06 single point, out of memory (140 atoms, 4 k-points, cell with vacuum): 55 s on 16 vCPUs (Intel Xeon).", "Together these used 305 vCPU-hours.", "These runs were for 4 cuts of its faces together."]}}